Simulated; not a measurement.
{"formula": "BaSrCoF6", "space_group": "P-31c", "property": "band gap and magnetic moments under pressure", "method": {"name": "r²SCAN+U (U = 2.3 eV on Co), from cells of slightly less and more volume with the shape and atoms relaxed, at 0 K", "program": "dft", "known_error": "In our tests of r²SCAN on nine mostly stiff crystals without moments, the gap's dE/d ln V was on average 1.0 eV from the measured one and its dE/dP 7 meV per GPa, though a soft crystal's error per GPa can be many times that, and those tests say nothing of a magnet's slopes."}, "notes": ["The remaining notes are on the crystal's structure and ground state.", "In our tests on five chlorides and bromides, the gap in r²SCAN with a U was up to 1.5 eV too narrow. We have tested no fluoride, whose gap may be several eV too narrow.", "r²SCAN+U can choose the wrong magnetic order, or give one to a crystal that really has none."], "caution": "Some of these results are doubtful; see the notes after them.", "values": {"gap_slope_with_pressure_meV_per_GPa": -12.4, "gap_slope_with_log_volume_eV": 0.61, "least_direct_gap_slope_with_log_volume_eV": 0.61, "log_moment_slope_with_log_volume": 0.0, "hydrostatic_bulk_modulus_GPa": 49.2}, "structure": {"cell": {"a": 5.927, "c": 10.656}, "sites": [["Ba", "2b", 0, 0, 0], ["Sr", "2c", "1/3", "2/3", 0.25], ["Co", "2d", "2/3", "1/3", 0.25], ["F", "12i", 0.0438, 0.3782, 0.6429]], "relaxed_in": "r²SCAN+U (U = 2.3 eV on Co)", "starting_structure": "a calculated one from the Alexandria database"}, "ground_state": {"method": "r²SCAN+U", "program": "dft", "energy_above_hull_meV_per_atom": 108, "band_gap_eV": 4.09, "magnetic_order": "ferromagnetic", "kind_of_order_is_decided_in_this_method": false}, "notes_on_the_results": {"notes": ["With 2% less and more volume (steps of 0.02 in ln V), and the shape and atoms relaxed, in the same magnetic order, the pressure changes by +0.98 and −0.98 GPa, which is a bulk modulus of 49.2 GPa. Each 1% of volume changes a by 0.05% and c by 0.90%.", "The r²SCAN+U gap changes by −13 meV when squeezed and by +11 meV when stretched, so dE/d ln V is 0.61 eV and dE/dP is −12.4 meV per GPa.", "The gap stays direct, so the least direct gap has nearly the same slope.", "The integral of the spin density's size, which is 0.34 μB per atom, changes by +0.01% when squeezed and by −0.01% when stretched, so d ln m/d ln V is 0.00. The net moment doesn't change.", "A slope of under 1 eV in the volume is within the method's error, so even its sign is unsure.", "The remaining notes are on the crystal's structure and ground state.", "The magnetic order is undecided, since the lowest states are too close to rank with confidence."]}, "run_times": {"this_property": ["r²SCAN+U relaxation in a fixed cell, 7 runs (18 atoms, 150 k-points, spin-polarised): from 19 s (1 step) to 51 s (4 steps) on 16 vCPUs (Intel Xeon), summing to 3.5 min.", "r²SCAN+U single point with band energies, 3 runs (18 atoms, 150 k-points, bands at 30 k-points, spin-polarised): 22 to 29 s each on 16 vCPUs (Intel Xeon), summing to 74 s.", "Together these used 75 vCPU-minutes."]}}